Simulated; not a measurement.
{"material": "amorphous SiO₂/largely crystalline HfO₂ with an oxide layer of 50% Ba and 50% W", "family": "dipole layers between amorphous silica and largely crystalline hafnia", "design": {"dopant": "Ba", "codopant": "W", "share": 50}, "added_cations_1e14_per_cm2": {"Ba": 3.63, "W": 3.63}, "method": "Learned potentials made this structure. NEP89 quenched the two films, and PET-MAD relaxed them, and then, with every mass set to 25 u, melted the middle of the stack at 5000 K, held it at 3200 K for 4.5 ps, cooled it to 1400 K in 9 ps and then to 100 K, and relaxed it. r²SCAN at 500 eV (PAW, Γ point, dipole correction) then relaxed it for up to 12 steps, towards 0.12 eV/Å. Atoms tagged 0 stayed where the potentials put them, and those tagged 2 moved as one body. The undoped stacks' and crystalline oxides' values were calculated beforehand in the DFT code, with the same PAW files. A threshold shift is the vacuum step of a blank, which is the same stack with a layer of HfO₂, less this stack's.", "check_against_measurements": "This method missed its check: for six elements, differences between mean shifts were 0.32 V off, where 0.25 was allowed and predicting no change gives 0.44. That supports a large change's direction, and not its size. The other quantities are unchecked. No measured shift was compared for Ba. No measured shift was compared for W.", "limits": "There is no silicon channel, gate metal or fixed charge, and the layer was put at the interface by hand. The potentials have no explicit long-range electrostatics. PET-MAD's energies favour large dipoles more than r²SCAN's do, so it probably exaggerates differences between layers. The slab's free faces can set its gap. The melt's height is fixed by an assumed volume for each oxide, which the added thickness mostly repeats.", "note": "This is one small glass. Its step scatters from glass to glass by 0.6 to 1.2 V, depending on the layer, so only the mean of many is a prediction. A state's shares are as the DFT code divides it among the atoms, and another division would give other shares.", "zero_of_the_shifts": "The blank only adds HfO₂ to HfO₂, which should shift nothing, yet its vacuum step lies 0.26 ± 0.05 V from that of the stack with no layer, for an unknown cause. So the zero of these shifts is unsure by about that much, and those from the blank were mostly more negative than the measured ones.", "threshold_shift_of_all_cells_V": {"mean": -0.804, "standard_error": 0.086, "cells": 128, "mean_from_the_stack_with_no_layer": -0.54}, "r2SCAN": {"vacuum_step_hafnia_less_silica_eV": -0.658, "slab_gap_eV": 3.774, "highest_filled_state_shares": {"O": 0.95, "Si": 0.0, "Hf": 0.05, "Ba": 0.0, "W": 0.0}, "lowest_empty_state_shares": {"O": 0.43, "Si": 0.01, "Hf": 0.0, "Ba": 0.03, "W": 0.53}, "threshold_shift_V": -0.089, "largest_force_left_eV_per_angstrom": 0.075, "dopants": {"Ba": {"effective_coordination_number": 5.19, "oxygen_bond_angstrom": 2.717, "share_of_its_oxygens_on_Si": 0.33, "share_of_its_oxygens_on_Hf": 0.29}, "W": {"effective_coordination_number": 3.99, "oxygen_bond_angstrom": 1.796, "share_of_its_oxygens_on_Si": 0.06, "share_of_its_oxygens_on_Hf": 0.47}}, "Si_O_Si_bridges": 46, "oxygens_on_one_Si": 4, "O_O_bonds": 0}, "structure_from_the_learned_potentials": {"cell_angstrom": [10.5, 10.5, 30.0], "elements": "O Si Si O Si Si O O O O O O O O Si Si O Si O O Si O Si O O O O O O O O O Si Si Si Si O Si O O O O O O O O O Si Si Si O O Si O Si Si Si O O Si O Si O O O O O O O O Si O O O O Hf O Hf Hf O O Hf O O Hf O O O O O O O O O Hf O O O O Hf Hf O Hf Hf Hf O O Hf O Hf O O Hf Hf Hf O Hf O Hf Hf O Hf O O O O O O O O O O O O Hf O O Hf O O Hf Hf O O O Ba O O O O W O O Ba W O O O O W Ba W O O Ba O O O", "tags": "001111010100100111101010100001111000001110011111100001000101111000001001212112212111211222221112121212211222212222211212111111122121111222211212111111111111111111111111", "positions_angstrom": [[3.792, 8.636, 7.6], [7.759, 6.128, 5.867], [9.896, 1.205, 9.386], [9.795, 1.589, 12.725], [0.125, 8.676, 8.903], [2.032, 9.495, 11.01], [2.529, 9.743, 5.671], [4.152, 5.214, 9.826], [0.84, 8.974, 7.474], [9.668, 7.357, 8.948], [9.82, 1.981, 8.002], [0.315, 0.647, 5.982], [0.534, 1.981, 10.223], [5.934, 2.507, 5.576], [5.158, 8.145, 8.341], [6.777, 10.136, 11.446], [8.093, 3.415, 11.788], [3.167, 1.2, 9.009], [1.393, 4.369, 11.281], [5.305, 6.587, 7.959], [0.867, 1.036, 12.984], [7.894, 6.068, 7.478], [4.922, 5.222, 11.283], [7.062, 10.428, 5.53], [6.517, 2.996, 9.656], [6.581, 5.103, 5.418], [7.075, 1.338, 7.728], [5.059, 8.904, 5.293], [7.426, 7.683, 5.458], [5.0, 8.332, 9.919], [1.254, 8.479, 10.036], [1.994, 2.09, 12.307], [7.471, 4.074, 10.411], [0.003, 4.905, 6.005], [1.467, 10.311, 6.755], [2.9, 5.617, 5.8], [6.392, 8.9, 7.598], [5.436, 4.038, 5.884], [4.543, 4.008, 12.204], [4.859, 6.735, 11.988], [6.16, 0.388, 10.125], [0.161, 3.307, 5.852], [8.515, 2.015, 5.679], [6.553, 5.297, 10.929], [1.028, 10.203, 12.052], [8.594, 1.425, 10.302], [2.927, 2.631, 9.779], [8.464, 1.831, 11.858], [6.114, 1.542, 8.993], [7.073, 1.446, 6.11], [10.377, 5.223, 7.604], [4.625, 1.343, 8.308], [3.629, 8.592, 5.964], [8.694, 4.824, 9.622], [6.535, 8.962, 5.959], [9.963, 1.967, 6.382], [4.356, 5.309, 8.223], [6.336, 2.915, 15.088], [9.2, 5.596, 5.284], [1.744, 2.831, 10.87], [2.942, 0.07, 10.168], [4.597, 8.253, 11.491], [9.938, 10.11, 9.228], [1.372, 5.433, 5.332], [4.016, 4.548, 5.213], [2.956, 5.472, 7.425], [5.168, 4.098, 7.499], [2.117, 0.875, 7.829], [7.894, 9.045, 11.355], [3.246, 7.139, 5.392], [9.157, 5.873, 8.457], [5.459, 9.451, 12.207], [4.317, 7.411, 24.787], [2.482, 3.984, 19.005], [0.82, 10.225, 24.743], [6.067, 0.062, 20.665], [2.634, 9.182, 19.277], [0.819, 3.605, 23.253], [4.32, 8.857, 23.265], [0.689, 1.493, 17.373], [6.071, 5.02, 22.771], [2.55, 5.274, 20.59], [5.862, 5.258, 16.442], [3.064, 8.574, 11.834], [4.318, 3.604, 23.255], [4.348, 1.166, 20.947], [0.743, 9.112, 21.079], [6.071, 10.27, 22.781], [0.818, 4.971, 24.728], [7.817, 10.225, 24.742], [7.821, 4.972, 24.728], [2.569, 5.019, 22.772], [7.784, 3.891, 21.084], [7.854, 9.113, 21.082], [2.61, 0.068, 20.688], [7.816, 2.167, 24.783], [2.53, 6.701, 18.923], [7.816, 7.412, 24.786], [4.358, 9.137, 21.145], [6.068, 6.267, 24.358], [7.767, 7.862, 19.367], [4.317, 2.165, 24.786], [0.819, 8.859, 23.268], [0.868, 2.608, 19.385], [7.808, 2.661, 19.456], [2.57, 2.49, 22.97], [9.569, 7.744, 22.976], [7.819, 8.858, 23.266], [9.568, 10.271, 22.786], [6.06, 5.32, 20.624], [6.068, 7.744, 22.975], [2.568, 10.271, 22.783], [9.568, 6.266, 24.358], [9.567, 1.024, 24.367], [2.568, 6.267, 24.358], [9.489, 9.36, 19.081], [9.605, 5.323, 20.605], [0.819, 2.167, 24.782], [9.5, 0.055, 20.754], [6.068, 1.02, 24.364], [4.261, 6.416, 20.82], [0.883, 7.927, 19.389], [6.066, 6.725, 19.145], [9.61, 6.82, 19.1], [0.866, 6.407, 20.845], [6.078, 4.003, 19.057], [9.647, 3.86, 19.197], [9.568, 2.492, 22.972], [4.323, 10.223, 24.74], [0.082, 6.758, 12.523], [4.32, 4.971, 24.728], [6.08, 1.508, 19.16], [7.585, 8.151, 17.268], [0.89, 3.852, 21.097], [4.34, 7.945, 19.411], [9.569, 5.019, 22.77], [6.067, 2.492, 22.971], [7.817, 3.606, 23.253], [2.569, 7.745, 22.975], [4.3, 3.877, 21.042], [4.32, 2.6, 19.419], [2.568, 1.022, 24.365], [6.295, 7.685, 14.78], [0.819, 7.411, 24.787], [2.634, 1.485, 19.19], [3.235, 5.668, 16.633], [7.83, 1.194, 20.962], [7.2, 0.953, 12.423], [1.084, 1.04, 14.52], [9.092, 0.002, 16.294], [6.073, 8.496, 16.333], [5.866, 10.176, 15.934], [7.775, 3.034, 17.353], [4.626, 1.868, 13.51], [0.95, 5.292, 12.905], [4.478, 2.936, 17.229], [10.278, 4.378, 13.829], [0.775, 9.018, 17.413], [0.766, 1.154, 20.817], [10.223, 10.464, 17.593], [9.486, 2.424, 15.373], [6.117, 3.553, 16.734], [7.84, 6.382, 20.846], [4.541, 7.892, 17.182], [7.871, 7.066, 12.791], [2.252, 5.636, 14.035], [6.028, 9.227, 19.179], [9.439, 1.292, 19.01]]}, "structure_after_r2SCAN": {"cell_angstrom": [10.5, 10.5, 30.0], "elements": "O Si Si O Si Si O O O O O O O O Si Si O Si O O Si O Si O O O O O O O O O Si Si Si Si O Si O O O O O O O O O Si Si Si O O Si O Si Si Si O O Si O Si O O O O O O O O Si O O O O Hf O Hf Hf O O Hf O O Hf O O O O O O O O O Hf O O O O Hf Hf O Hf Hf Hf O O Hf O Hf O O Hf Hf Hf O Hf O Hf Hf O Hf O O O O O O O O O O O O Hf O O Hf O O Hf Hf O O O Ba O O O O W O O Ba W O O O O W Ba W O O Ba O O O", "tags": "001111010100100111101010100001111000001110011111100001000101111000001001212112212111211222221112121212211222212222211212111111122121111222211212111111111111111111111111", "positions_angstrom": [[3.792, 8.636, 7.6], [7.759, 6.128, 5.867], [9.905, 1.203, 9.387], [9.838, 1.649, 12.72], [0.134, 8.677, 8.905], [2.055, 9.501, 10.996], [2.529, 9.743, 5.671], [4.162, 5.22, 9.83], [0.84, 8.974, 7.474], [9.677, 7.356, 8.95], [9.82, 1.981, 8.002], [0.315, 0.647, 5.982], [0.558, 1.98, 10.193], [5.934, 2.507, 5.576], [5.158, 8.145, 8.341], [6.784, 10.142, 11.437], [8.07, 3.4, 11.772], [3.171, 1.203, 9.004], [1.379, 4.418, 11.136], [5.305, 6.587, 7.959], [0.914, 1.069, 12.937], [7.894, 6.068, 7.478], [4.929, 5.234, 11.297], [7.062, 10.428, 5.53], [6.519, 3.011, 9.632], [6.581, 5.103, 5.418], [7.075, 1.338, 7.728], [5.059, 8.904, 5.293], [7.426, 7.683, 5.458], [5.002, 8.336, 9.914], [1.296, 8.494, 10.0], [1.996, 2.162, 12.267], [7.465, 4.076, 10.41], [0.003, 4.905, 6.005], [1.467, 10.311, 6.755], [2.9, 5.617, 5.8], [6.392, 8.9, 7.598], [5.436, 4.038, 5.884], [4.544, 4.05, 12.251], [4.862, 6.752, 11.993], [6.172, 0.409, 10.122], [0.161, 3.307, 5.852], [8.515, 2.015, 5.679], [6.553, 5.305, 10.92], [1.038, 10.235, 12.009], [8.617, 1.419, 10.315], [2.936, 2.65, 9.735], [8.478, 1.832, 11.868], [6.112, 1.55, 8.991], [7.073, 1.446, 6.11], [10.377, 5.223, 7.604], [4.625, 1.343, 8.308], [3.629, 8.592, 5.964], [8.698, 4.838, 9.634], [6.535, 8.962, 5.959], [9.963, 1.967, 6.382], [4.356, 5.309, 8.223], [6.706, 3.214, 14.812], [9.2, 5.596, 5.284], [1.756, 2.861, 10.819], [2.967, 0.08, 10.165], [4.614, 8.27, 11.49], [9.95, 10.11, 9.224], [1.372, 5.433, 5.332], [4.016, 4.548, 5.213], [2.956, 5.472, 7.425], [5.168, 4.098, 7.499], [2.117, 0.875, 7.829], [7.882, 9.039, 11.288], [3.246, 7.139, 5.392], [9.157, 5.873, 8.457], [5.452, 9.488, 12.182], [4.66, 7.793, 24.42], [2.839, 4.36, 18.639], [1.163, 10.607, 24.375], [6.411, 0.439, 20.29], [2.96, 9.559, 18.913], [1.162, 3.987, 22.885], [4.663, 9.239, 22.898], [1.032, 1.925, 17.048], [6.415, 5.402, 22.403], [2.888, 5.653, 20.237], [6.196, 5.613, 16.046], [3.076, 8.586, 11.835], [4.662, 3.986, 22.887], [4.698, 1.548, 20.574], [1.079, 9.493, 20.712], [6.414, 10.652, 22.413], [1.162, 5.353, 24.36], [8.16, 10.607, 24.374], [8.164, 5.354, 24.36], [2.913, 5.401, 22.404], [8.113, 4.28, 20.704], [8.195, 9.495, 20.692], [2.951, 0.442, 20.329], [8.16, 2.549, 24.416], [2.869, 7.072, 18.572], [8.16, 7.794, 24.418], [4.699, 9.525, 20.771], [6.411, 6.649, 23.99], [8.106, 8.237, 18.999], [4.66, 2.547, 24.418], [1.162, 9.241, 22.9], [1.216, 2.98, 19.041], [8.163, 3.031, 19.107], [2.913, 2.872, 22.603], [9.912, 8.126, 22.608], [8.162, 9.24, 22.899], [9.911, 10.653, 22.418], [6.398, 5.695, 20.256], [6.411, 8.126, 22.607], [2.912, 10.653, 22.416], [9.911, 6.648, 23.99], [9.91, 1.406, 23.999], [2.912, 6.649, 23.99], [9.874, 9.75, 18.704], [9.945, 5.712, 20.242], [1.162, 2.549, 24.414], [9.842, 0.431, 20.393], [6.412, 1.402, 23.997], [4.602, 6.795, 20.467], [1.216, 8.308, 19.029], [6.407, 7.1, 18.784], [9.943, 7.199, 18.723], [1.201, 6.8, 20.476], [6.383, 4.379, 18.66], [10.002, 4.246, 18.838], [9.911, 2.874, 22.604], [4.666, 10.605, 24.372], [0.394, 7.046, 12.233], [4.663, 5.353, 24.36], [6.431, 1.888, 18.78], [7.899, 8.577, 16.905], [1.242, 4.245, 20.731], [4.665, 8.314, 19.064], [9.913, 5.401, 22.402], [6.41, 2.874, 22.604], [8.161, 3.988, 22.885], [2.913, 8.127, 22.608], [4.644, 4.257, 20.672], [4.656, 2.969, 19.065], [2.912, 1.404, 23.998], [6.528, 8.062, 14.502], [1.162, 7.793, 24.419], [2.975, 1.854, 18.835], [3.524, 5.951, 16.326], [8.169, 1.576, 20.604], [7.236, 0.93, 12.425], [1.208, 1.068, 14.461], [9.361, 0.445, 16.008], [6.345, 8.908, 16.033], [6.049, 10.579, 15.591], [8.133, 3.463, 17.033], [4.752, 1.888, 13.747], [0.917, 5.453, 12.669], [4.78, 3.301, 16.836], [9.939, 4.814, 13.376], [1.108, 9.403, 17.002], [1.106, 1.534, 20.464], [10.584, 10.86, 17.22], [9.831, 2.916, 15.192], [6.449, 3.927, 16.422], [8.18, 6.767, 20.477], [4.84, 8.248, 16.854], [8.051, 7.035, 12.691], [2.078, 5.516, 13.991], [6.348, 9.609, 18.788], [9.782, 1.673, 18.661]]}, "run_times": ["melt and quench of 2 cells with the learned potential PET-MAD, 64 runs (168 atoms): 2,217 to 6,016 s each on 4 vCPUs (AMD EPYC, Intel Xeon).", "r²SCAN relaxation, 128 runs (168 atoms): 144 to 1,282 s each on 16 vCPUs (AMD EPYC, Intel Xeon).", "HSE06 single point, 4 runs (168 atoms): 447 to 1,241 s each on 16 vCPUs (AMD EPYC, Intel Xeon)."]}